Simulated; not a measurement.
{"formula": "PbInSeI", "space_group": "R3m", "property": "Bader charges", "method": {"name": "r²SCAN+rVV10, with Bader's analysis of the density", "program": "our DFT code", "known_error": "In our tests on over 100 crystals, our DFT code's and VASP's mean charges of an element differed by 0.01 e in the median, and by about 0.3 e at most, in perchlorates, where our DFT code's match a calculation with all the electrons."}, "notes": ["A Bader charge is not an oxidation state: in a salt it's usually smaller, and in an alloy it also counts how the atoms share the space.", "Our own script averages the atoms' charges, and gives any maximum of the density on a bond between two like atoms of a non-metal or metalloid to those atoms.", "The values leave out spin–orbit coupling.", "The remaining notes are on the crystal's structure and ground state.", "The ground state's two gaps alone don't show whether spin–orbit coupling has inverted the bands.", "Without spin–orbit coupling, the gap in r²SCAN+rVV10 of a compound of Pb, Bi or Po can be far wider than the real one, as it is in PbTe and Bi₂Te₃.", "With spin–orbit coupling a gap in r²SCAN+rVV10 is usually too narrow, unless the bands are inverted, so it needn't be nearer the real one than the gap without."], "values": {"mean_charges_e": {"Pb": 0.93, "In": 0.62, "Se": -0.98, "I": -0.57}, "mean_basin_volumes_Å3": {"Pb": 26.6, "In": 31.8, "Se": 33.5, "I": 45.0}}, "structure": {"cell": {"a": 4.374, "c": 24.795}, "sites": [["Pb", "3a", 0, 0, 0], ["In", "3a", 0, 0, 0.1946], ["Se", "3a", 0, 0, 0.6011], ["I", "3a", 0, 0, 0.421]], "relaxed_in": "r²SCAN+rVV10", "starting_structure": "a calculated one from the Alexandria database"}, "ground_state": {"method": "r²SCAN+rVV10", "program": "our DFT code", "energy_above_hull_meV_per_atom": 66, "magnetic_order": "none"}, "run_times": {"this_property": ["Our DFT code, r²SCAN+rVV10 single point with Bader charges (4 atoms, 338 k-points): 25 s on 4 vCPUs (Intel Xeon)."]}}